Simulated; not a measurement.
{"formula": "Ba2YTi3O8", "space_group": "P4/mmm", "property": "Bader charges", "method": {"name": "r²SCAN+U (U = 1.4 eV on Ti), with Bader's analysis of the density", "program": "our DFT code", "known_error": "In our tests on over 100 crystals, our DFT code's and VASP's mean charges of an element differed by 0.01 e in the median, and by about 0.3 e at most, in perchlorates, where our DFT code's match a calculation with all the electrons."}, "notes": ["Sites are numbered by element in the order of the structure's list, and are given only where an element's atoms differ by 0.05 e or more.", "A Bader charge is not an oxidation state: in a salt it's usually smaller, and in an alloy it also counts how the atoms share the space.", "Our own script averages the atoms' charges, and gives any maximum of the density on a bond between two like atoms of a non-metal or metalloid to those atoms.", "Electrons between the atoms, as in an electride, count as an atom's unless the density has a maximum there.", "The remaining notes are on the crystal's structure and ground state.", "r²SCAN+U can choose the wrong magnetic order, or give one to a crystal that really has none.", "A U can give moments to a compound with one d electron that really has none, as it does the metal SrVO₃, and VO₂, whose ions really pair."], "caution": "The crystal's structure or ground state is in some doubt; see the notes after the results.", "values": {"mean_charges_e": {"Ba": 1.55, "Y": 2.1, "Ti": 1.97, "O": -1.39}, "charges_of_unlike_sites_e": {"Ti1": 2.16, "Ti2": 1.88, "O1": -1.36, "O2": -1.36, "O3": -1.42}, "mean_basin_volumes_Å3": {"Ba": 21.0, "Y": 12.8, "Ti": 8.8, "O": 12.6}}, "structure": {"cell": {"a": 3.964, "c": 11.554}, "sites": [["Ba", "2g", 0, 0, 0.3306], ["Y", "1a", 0, 0, 0], ["Ti", "1d", 0.5, 0.5, 0.5], ["Ti", "2h", 0.5, 0.5, 0.1478], ["O", "2e", 0, 0.5, 0.5], ["O", "2h", 0.5, 0.5, 0.3161], ["O", "4i", 0, 0.5, 0.127]], "relaxed_in": "r²SCAN+U (U = 1.4 eV on Ti)", "starting_structure": "a calculated one from the Materials Project"}, "ground_state": {"method": "r²SCAN+U", "program": "our DFT code", "energy_above_hull_meV_per_atom": 39, "magnetic_order": "antiferromagnetic", "kind_of_order_is_decided_in_this_method": false}, "notes_on_the_results": {"notes": ["The remaining notes are on the crystal's structure and ground state.", "The lowest calculated mixture of competing phases rests on the fitted energy of Ti, with which that metal's compounds are usually off by 0.1 eV for each of its atoms, and seldom by over 0.3. Alloys and other metal-rich compounds of Ti are left out in r²SCAN+U, and one of them might lower the mixture.", "The magnetic order is undecided, since the lowest states are too close to rank with confidence.", "The crystal comes out as a metal with its U, which suits insulators: a U favours moments, and an order of charges or orbitals that would open a gap can be missed."]}, "run_times": {"this_property": ["Our DFT code, r²SCAN+U single point with Bader charges (28 atoms, 324 k-points, spin-polarised): 58 s on 16 vCPUs (AMD EPYC)."]}}